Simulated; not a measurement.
{"formula": "HgTiO3", "space_group": "R-3c", "property": "electronic permittivity and Born charges", "method": {"name": "HSE06 perturbation theory, with the ions held, on the structure from r²SCAN", "program": "dft", "known_error": "In our tests of HSE06 on 19 crystals without moments, the electronic permittivity was typically 2% from the measured one, and at worst 35% too low."}, "notes": ["The indices and the reflectance, at normal incidence, hold well below the gap and above the vibrations, and the polarisability is by Clausius and Mossotti's relation. A single permittivity is a mean over directions, and the single index and the reflectance follow from the mean electronic permittivity. The principal indices are listed lowest first, and the birefringence is their spread.", "Tensors have x along a and y in the plane of a and b, and a Born tensor is that of the atom at its site's listed position, with a row for each direction of the field.", "The values leave out spin–orbit coupling.", "The remaining notes are on the crystal's structure and ground state.", "The measured crystal that matches it was made under high pressure, and may be only metastable at normal pressure.", "A real form can lie above another if it is made at high pressure or temperature. DFT can also misrank two forms, as r²SCAN puts rutile above anatase, and hcp Co above bcc.", "The gap in r²SCAN is typically 20 to 30% too narrow, by our tests."], "caution": "Some of these results are doubtful; see the notes after them.", "values": {"electronic_permittivity": 6.52, "refractive_index": 2.55, "principal_refractive_indices": [2.48, 2.589, 2.589], "birefringence": 0.109, "reflectance_below_the_gap": 0.191, "electronic_polarisability_Å3_per_formula_unit": 8.83, "electronic_permittivity_tensor": [[6.7, 0, 0], [0, 6.7, 0], [0, 0, 6.15]], "born_charges_e": [{"site": "Hg", "mean": 2.84, "tensor": [[3.03, 0, 0], [0, 3.03, 0], [0, 0, 2.46]]}, {"site": "Ti", "mean": 7.02, "tensor": [[7.02, 0.07, 0], [-0.07, 7.02, 0], [0, 0, 7.02]]}, {"site": "O", "mean": -3.28, "tensor": [[-2.51, 0, 0], [0, -4.19, -1.7], [0, -1.71, -3.16]]}]}, "structure": {"cell": {"a": 5.385, "c": 13.64}, "sites": [["Hg", "6a", 0, 0, 0.25], ["Ti", "6b", 0, 0, 0], ["O", "18e", 0.4166, 0, 0.25]], "relaxed_in": "r²SCAN", "starting_structure": "a measured one from the Crystallography Open Database"}, "ground_state": {"method": "r²SCAN", "program": "dft", "energy_above_hull_meV_per_atom": 73, "magnetic_order": "none"}, "notes_on_the_results": {"notes": ["The structure's stability wasn't tested in HSE06. In r²SCAN a vibration at Γ is imaginary, at 161i cm⁻¹.", "The remaining notes are on the crystal's structure and ground state.", "Another structure of this formula, one built by analogy with a form of CdTiO₃, in space group R-3, lies 19 meV per atom below the crystal."]}, "run_times": {"this_property": ["HSE06 single point (10 atoms, 50 k-points): 9 s on 16 vCPUs (AMD EPYC).", "HSE06 DFPT permittivity and Born charges with their ground state (10 atoms, 50 k-points, further k-points of its own for the field's response): 47 s on 16 vCPUs (AMD EPYC).", "Together these used 15 vCPU-minutes."]}}